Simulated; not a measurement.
{"formula": "HgCd2S3", "space_group": "Cc", "property": "lattice thermal conductivity", "of": {"temperature_K": 300}, "method": {"name": "the phonons' Boltzmann equation with three-phonon, four-phonon and isotope scattering, and wave-like tunnelling between branches, on forces from r²SCAN+rVV10", "program": "The DFT code, phono3py 4.13 and FourPhonon 1.3, with our own scripts for the force constants", "known_error": "In our test of r²SCAN near 300 K on 44 crystals that are bonded in three dimensions, it lay typically 13% above single crystals' measured values and 50% above polycrystals', and one in ten was off by a factor of 2."}, "notes": ["Hg and Cd are ordered here on sites with like surroundings, over which a real sample may mix them at random. The conductivity is the ordered model's. Scattering by disorder is left out, so the disordered alloy's may be several times lower, above all where it mixes unlike masses.", "The conductivity is a mean over directions, for the perfect lattice as it is at 0 K, whether or not that survives to this temperature.", "The force constants were fitted to the forces in 142 randomly displaced supercells, with Born charges found by perturbation theory with r²SCAN.", "The strongest bonds set the cubic forces' share, which says little of a loosely held atom.", "The carriers' medians are weighted by the heat that each mode carries, and that of the free path needn't be the product of the other two. These medians follow whichever modes still carry the heat, so more scattering can raise them.", "Branches are counted from the lowest at each wavevector.", "The phonons' mesh has 810 wavevectors, and a listed mode's share of the heat is that of all its equivalent wavevectors together. The modes nearest Γ also stand for the longer waves that the mesh misses, so their shares, and those of the lowest frequencies, depend on the mesh. The four-phonon rates are sampled at random, so the lifetime and share of a mode that is scattered mostly that way can be far off.", "Tunnelling between branches is in the conductivity, and is left out of the shares of the heat and of the medians.", "The grains' walls are taken to scatter every phonon. The values by axis within one grain have the bulk crystal's tunnelling.", "This cell is nearly made up of copies of a smaller one, whose branches it folds together, so tunnelling's share isn't settled. In our test, on structures that a learned potential relaxed and with its forces, practically pure MgO, Si and AlN in cells of 16 to 64 atoms got 11 to 25% less conductivity than in their own cells, and up to 22% of it counted as tunnelling, against under 1%.", "Wavevectors q are in the reciprocal axes of the conventional cell. After ≡ comes the shortest equivalent one.", "The values leave out spin–orbit coupling.", "The remaining notes are on the crystal's structure and ground state.", "Without spin–orbit coupling, a narrow gap in r²SCAN+rVV10 of a compound of Sb, Te, Hg or Tl can be too wide as well as too narrow."], "structure": {"cell": {"a": 7.182, "b": 12.436, "c": 7.188, "beta": 109.53}, "sites": [["Hg", "4a", 0, 0.0841, 0], ["Cd", "4a", 0.0001, 0.25, 0.5002], ["Cd", "4a", 0.4985, 0.0829, 0.5002], ["S", "4a", 0.3729, 0.4159, 0.123], ["S", "4a", 0.3739, 0.2483, 0.6266], ["S", "4a", 0.3774, 0.0837, 0.1266]], "relaxed_in": "r²SCAN+rVV10", "starting_structure": "a calculated one from the Alexandria database"}, "values": {"conductivity_W_per_m_K": 0.94, "conductivity_by_axis_W_per_m_K": {"a": 1.0, "b": 0.79, "c": 1.0}, "isotopically_pure_conductivity_W_per_m_K": 0.95, "conductivity_in_100_nm_grains_W_per_m_K": 0.78, "conductivity_by_axis_within_one_100_nm_grain_W_per_m_K": {"a": 0.8, "b": 0.65, "c": 0.86}, "frequency_below_which_heat_is_carried_in_100_nm_grains_cm-1": {"50%": 48, "90%": 111}, "percent_of_heat_by_the_lowest_three_branches_in_100_nm_grains": 34, "lattice_thermal_diffusivity_mm2_per_s": 0.61, "isochoric_heat_capacity_MJ_per_m3_K": 1.53, "heat_carriers": {"median_free_path_nm": 8.0, "median_speed_km_per_s": 1.4, "median_lifetime_ps": 5.8, "percent_of_heat_capacity_that_carries_half_the_heat": 1.5}, "frequency_below_which_heat_is_carried_cm-1": {"50%": 38, "90%": 104}, "percent_of_heat_by_frequency_cm-1": {"0 to 20": 34, "20 to 40": 17, "40 to 60": 14, "60 to 80": 12, "80 to 100": 11, "100 to 120": 6, "120 to 140": 3, "over 140": 3}, "percent_of_heat_by_branch": {"1": 18, "2": 23, "3": 5, "4": 1, "5": 2, "6": 2, "7 to 36": 49}, "modes_that_carry_the_most_heat": [{"branch": 2, "at": "q = (0, 1/5, 1/9)", "equivalent_wavevectors": 4, "frequency_cm-1": 15, "speed_km_per_s": 2.2, "lifetime_ps": 48, "percent_of_heat": 3.2}, {"branch": 2, "at": "q = (0, 1/5, 0)", "equivalent_wavevectors": 2, "frequency_cm-1": 12, "speed_km_per_s": 2.0, "lifetime_ps": 88, "percent_of_heat": 3.0}, {"branch": 2, "at": "q = (1/9, 1/5, −1/9)", "equivalent_wavevectors": 4, "frequency_cm-1": 12, "speed_km_per_s": 1.8, "lifetime_ps": 57, "percent_of_heat": 2.6}, {"branch": 2, "at": "q = (1/9, 1/5, 0)", "equivalent_wavevectors": 4, "frequency_cm-1": 16, "speed_km_per_s": 2.2, "lifetime_ps": 38, "percent_of_heat": 2.5}, {"branch": 1, "at": "q = (1/9, 1/5, −1/9)", "equivalent_wavevectors": 4, "frequency_cm-1": 11, "speed_km_per_s": 1.9, "lifetime_ps": 37, "percent_of_heat": 1.8}, {"branch": 2, "at": "q = (1/9, 0, −1/9)", "equivalent_wavevectors": 2, "frequency_cm-1": 11, "speed_km_per_s": 1.7, "lifetime_ps": 74, "percent_of_heat": 1.6}, {"branch": 1, "at": "q = (0, 1/5, 1/9)", "equivalent_wavevectors": 4, "frequency_cm-1": 10, "speed_km_per_s": 1.5, "lifetime_ps": 54, "percent_of_heat": 1.6}, {"branch": 3, "at": "q = (0, 1/5, 0)", "equivalent_wavevectors": 2, "frequency_cm-1": 20, "speed_km_per_s": 3.6, "lifetime_ps": 15, "percent_of_heat": 1.6}], "heat_capacity_weighted_anharmonic_linewidth_percent_of_frequency": 3.6, "that_linewidth_without_four_phonon_scattering_percent": 2.2, "cubic_forces_at_classical_thermal_displacements_percent_of_harmonic": 25, "four_phonon_percent_of_heat_carrying_phonons_scattering": 31, "tunnelling_percent_of_conductivity": null}, "ground_state": {"method": "r²SCAN+rVV10", "program": "dft", "energy_above_hull_meV_per_atom": 18, "magnetic_order": "none"}, "notes_on_the_results": {"notes": ["The conductivity would be 71% higher without four-phonon scattering, and 1% lower in the relaxation-time approximation. The rise without four-phonon scattering is more than those collisions' share suggests, partly since it rests on modes with little other scattering, which are sampled coarsely.", "Our own correction for the longest sound waves, which phono3py's mesh samples poorly, gives 9% of the conductivity.", "Tunnelling isn't calculated again for the mean values without four-phonon scattering, with one isotope of each element and in grains, but is held at 0.15 W/(m K).", "By the fitted force constants, the lowest optical mode at Γ is 25 cm⁻¹, moving the atoms mostly along a, with 76% of its kinetic energy on Hg and 15% on Cd; and the lowest mode of the waves that double the cell, at the zone-boundary point q = (1, 0, 0) ≡ (0, 1, 0), is 22 cm⁻¹, with 82% of its kinetic energy on Hg. Under 40 cm⁻¹ the fit can be off by tens of cm⁻¹, and can hide a weak instability.", "A separate calculation of its harmonic spectrum, by frozen waves, found no imaginary mode at its own wavevectors."]}, "run_times": {"this_property": ["Drawing of randomly displaced supercells: 2 s on 4 vCPUs (AMD EPYC).", "r²SCAN+rVV10 single point, 15 runs: from 9 s (36 atoms, 9 k-points) to 41 s (60 atoms, 12 k-points) on 16 vCPUs, summing to 5.0 min.", "r²SCAN+rVV10 single point, 122 runs: from 14 s (36 atoms, 6 k-points) to 4.0 min (60 atoms, 6 k-points) on 4 vCPUs, summing to 88 min.", "r²SCAN+rVV10 single point, 9 runs: from 3 s (60 atoms, 2×2×2 k-mesh) to 3 s (60 atoms, 12 k-points) on one H100 GPU, summing to 29 s.", "r²SCAN DFPT permittivity and Born charges with their ground state (12 atoms, 84 k-points, 288-point k-mesh for the density and further k-points of its own for the field's response): 4.7 min on 16 vCPUs (AMD EPYC).", "phono3py and FourPhonon, phonon Boltzmann transport with three-phonon scattering and randomly sampled four-phonon processes, after a fit of force constants to given forces (12 atoms, 810 three-phonon q-points): 7.5 min on 16 vCPUs (Intel Xeon).", "Together these used 10 vCPU-hours and 29 s of an H100."]}}